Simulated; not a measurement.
{"formula": "AlAmO3", "space_group": "I4/mcm", "property": "magnetic ground state among collinear orders", "method": {"name": "r²SCAN", "program": "dft", "known_error": "On compounds of Ce, Yb and the actinides in our tests, it told rightly whether a magnet has a net moment or is an antiferromagnet in 29 of 41, and gave moments to 30 of 43 that have no magnetic order."}, "notes": ["The moments are spins alone, and a site's is that within a sphere whose radius is about 0.4 of its atom's shortest bond.", "A label such as O1 counts that element's sites, in the structure's order.", "The values with spin–orbit coupling rest on a further run, with no atom moved and the spins started along c. All the others leave it out.", "The polarisation is averaged over about 0.1 eV.", "Nearly all the compounds of Am from which the hull is built are copies of like elements' compounds, so a missing competing phase is likelier than usual.", "A partly filled 5f shell has several states in r²SCAN, and a calculation can end in one that is up to 0.1 eV per atom above the lowest, with another gap and another ranking of the magnetic orders. In our tests against measurement, r²SCAN bound trivalent americium too weakly, by about 0.8 eV for each Am atom, and tetravalent by 0.4. So it can make americium divalent where it really isn't.", "The moments on americium are the spins alone, without the orbital moment. In trivalent americium, the usual kind, the orbital moment cancels the spin, so americium may really have no moment.", "r²SCAN can give a metal moments that are too large, or that the real one lacks, and can choose the wrong order."], "caution": "Some of these results are doubtful; see the notes after them.", "structure": {"cell": {"a": 5.271, "c": 7.594}, "sites": [["Al", "4c", 0, 0, 0], ["Am", "4b", 0, 0.5, 0.25], ["O", "4a", 0, 0, 0.25], ["O", "8h", 0.2082, 0.7082, 0]], "relaxed_in": "r²SCAN", "starting_structure": "a guess, made by putting other elements into another crystal's structure, with its cell estimated from like compounds, by learned potentials and a fit to DFT's volumes"}, "values": {"magnetic_order": "ferromagnetic", "kind_of_order_is_decided_in_this_method": false, "net_moment_μB_per_formula_unit": 6.0, "magnetisation_T": 1.33, "site_moments_μB": {"Am": 5.56, "O1": -0.04, "O2": [0.0, -0.04]}, "spin_polarisation_at_fermi_level_percent": 100, "whole_band_gap_of_the_insulating_spin_eV": 4.71, "with_spin_orbit": {"sizes_of_spin_moments_μB": {"Am": 5.38}, "net_spin_moment_μB_per_formula_unit": 5.84}, "without_it_on_the_same_k_points": {"sizes_of_spin_moments_μB": {"Am": 5.56}, "net_spin_moment_μB_per_formula_unit": 6.0}, "list_of_orders_from_another_structure_or_filling": [{"order": "spins opposed in all of the Am–Am pairs at 3.70 Å, all at 3.76 Å, all at 3.80 Å, none at 5.27 Å, none at 5.30 Å and none at 5.34 Å", "energy_meV_per_magnetic_atom": 0.0}, {"order": "parallel spins", "energy_meV_per_magnetic_atom": 0}, {"order": "spins opposed in all of the Am–Am pairs at 3.70 Å, all at 3.76 Å, none at 3.80 Å, none at 5.27 Å, all at 5.30 Å and all at 5.34 Å", "energy_meV_per_magnetic_atom": 12.2}, {"order": "spins opposed in none of the Am–Am pairs at 3.70 Å, none at 3.76 Å, all at 3.80 Å, none at 5.27 Å, all at 5.30 Å and all at 5.34 Å", "energy_meV_per_magnetic_atom": 12.6}]}, "ground_state": {"method": "r²SCAN", "program": "dft", "energy_above_hull_meV_per_atom": 20}, "notes_on_the_results": {"notes": ["By their coarse meshes of k-points, the list's energies can be several meV off.", "The runs in the list of orders had another structure, spin state or filling of the orbitals than the ground state, so their energies don't measure the coupling of its spins.", "The crystal lies 20 meV per atom above another structure of this formula, one built by analogy in space group Pnma.", "The magnetic order is undecided, since the lowest states are too close to rank with confidence. One of them has opposed spins and no net moment, and the values are for another. The pairs that O bridges at over 140° are Am–O–Am at 5.27 Å (180°) and 5.32 Å (170°).", "This is the lowest state found from 17 collinear starts. The list's distances and energies, per Am, are from rougher runs with fewer k-points, on one structure close to the final one. With the two compared states relaxed and with the full k-points, the best other state lies 0.2 meV per Am higher. The list leaves out further states, from +14.0 up.", "Parallel spins gain 42 meV per Am on leaving the crystal's symmetry, under which the electrons share a degenerate level's orbitals equally. That comes from filling some of those orbitals rather than others, together with the distortion, and mostly from the filling if the atoms hardly move.", "Spin–orbit coupling, which the search of orders leaves out, splits an f shell's levels by itself, so the real crystal may gain nothing by distorting.", "A distortion to a lower symmetry strains the crystal by up to 0.7%, which is averaged out in the structure that is given.", "It is a half-metal, with its gap in the minority spin. r²SCAN puts the filled 5f levels of americium too high and the empty ones too low, which can close a gap, and then makes its magnetic order and spin polarisation unreliable. Such salts are usually insulators, so the real crystal may well have a gap.", "Spin–orbit coupling takes the ground state's density of states at the Fermi level from 0.14 to 0.23 per eV per atom."]}}